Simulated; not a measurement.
{"formula": "Mg2TaN3", "space_group": "C2/m", "property": "point defect", "of": {"defect": "interstitial H"}, "method": {"name": "DD-RSH-CAM supercell at one k-point, with the atoms held where r²SCAN left them after a search in PBEsol, and corrected for its size", "program": "VASP 6.6.1, with our DFT code for the band gap and the permittivities, and pydefect 0.10.1 for the correction", "known_error": "Hydrogen's levels were 0.13 eV from measured ones on average in eight semiconductors."}, "notes": ["Charges from +1 to −1 were calculated, in a supercell of 96 atoms whose images lie 10.7 Å apart. There, at one mean-value k-point, away from Γ, VASP relaxed twelve defect structures with PBEsol, and then, with r²SCAN, the best at each charge that the defect held. A relaxation stops, often at its first step in the second functional, once it is predicted to gain under 4 meV more in the first or 8 meV in the second, and that gain is counted. One that runs out of steps may have up to 50 meV left. The size correction (after Kumagai and Oba) uses a static permittivity of 22 to 81 by axis.", "Only its likeliest places were calculated, so a lower one may have been missed. Only the nearest neighbours are listed, so longer bonds may be left out.", "A shallow level's depth isn't the hybrid's own, since the model takes its mass and permittivity from the study in r²SCAN.", "The remaining notes are on the crystal's structure and ground state.", "The gap in r²SCAN is typically 20 to 30% too narrow, by our tests."], "caution": "Some of these results are doubtful; see the notes after them.", "structure": {"cell": {"a": 5.35, "b": 9.251, "c": 5.351, "beta": 109.64}, "sites": [["Mg", "2a", 0, 0, 0], ["Mg", "2d", 0, 0.5, 0.5], ["Mg", "4g", 0, 0.3372, 0], ["Ta", "4h", 0, 0.168, 0.5], ["N", "4i", 0.2308, 0, 0.7377], ["N", "8j", 0.2479, 0.1743, 0.2672]], "relaxed_in": "r²SCAN", "starting_structure": "a guess, made by putting other elements into another crystal's structure, and relaxing or resizing it with learned potentials"}, "values": {"host_band_gap_eV": 2.39, "stable_charges": [1, 0], "transition_levels": [{"charges": "+1/0", "above_valence_band_eV": 2.39, "below_conduction_band_eV": 0.0, "kind": "shallow donor"}]}, "ground_state": {"method": "r²SCAN", "program": "our DFT code", "energy_above_hull_meV_per_atom": 0, "magnetic_order": "none"}, "notes_on_the_results": {"notes": ["VASP then ran DD-RSH-CAM on two of the defect's structures and on the perfect cell, with the atoms held. Those are the states that were stable in r²SCAN or might become so, and the hybrid hasn't tested any other charge. The valence-band top is the perfect cell's highest level, moved by r²SCAN's step from its k-point to the true top, and the gap of 2.4 eV is DD-RSH-CAM's by our DFT code. These values leave out spin–orbit coupling, which narrows the ground state's gap by 0.03 eV. DD-RSH-CAM's share of exact exchange falls from 100% at short range to 14% at long range, which is the inverse of the crystal's electronic permittivity, and is half way between at 0.3 Å. Where a band edge is made of d levels whose shell isn't full, DD-RSH-CAM's gap can be far too wide: by 1 to 3 eV in the monoxides from MnO to NiO (Liu et al., 2020, J. Phys.: Condens. Matter 32, 015502). In our tests it is 0.7 eV too wide in TiO₂, whose shell is empty, and in LiCoO₂, whose cobalt has no moment, it is 6.5 eV where HSE06 gives 4.2.", "As the Fermi level rises through the gap, the defect's charge goes from +1 to 0. (+1/0) is shallow: no deeper state of its electron was found, and a hydrogen-like model with a calculated band mass of 0.42 free-electron masses binds it by under 0.01 eV. No negative state was found to be stable in the gap.", "Counting from the valence-band top, the study from r²SCAN's energies, in HSE06's gap of 2.1 eV, has (+1/0) shallow, under 0.01 eV from the conduction-band bottom by a hydrogen-like model.", "At a charge of +1, it has 1 N at 1.02 Å.", "In DD-RSH-CAM some of the charge is in a band at a charge of 0, so that state is left out.", "These further numbers aren't settled. A state at a charge of 0 isn't counted, since some of the charge is in a band. If it is counted, then by DD-RSH-CAM's own states, at +1 and 0, (+1/0) lies 0.14 eV inside the conduction band. The energy of so spread an electron depends on the cell. At its one k-point, the perfect crystal's lowest empty level lies 0.35 eV above the conduction-band bottom, and the electron gains up to 0.25 eV by exchange with itself."]}, "run_times": {"this_property": ["Our DFT code, r²SCAN DFPT permittivity and Born charges with their ground state (12 atoms, 5×5×5 k-mesh, further k-points of its own for the field's response): 19 s on 16 vCPUs (AMD EPYC).", "Our DFT code, RPA@r²SCAN dielectric matrix at one q-point with its ground state (12 atoms, 5 k-points, 1,119 empty bands, 150 eV screening cutoff): 12 s on 16 vCPUs (AMD EPYC).", "Our DFT code, DD-RSH-CAM single point (12 atoms, 84 k-points): 44 s on 16 vCPUs (AMD EPYC).", "Our DFT code, DD-RSH-CAM's screened stand-in single point with band energies (12 atoms, 84 k-points, bands at 2 k-points): 35 s on 16 vCPUs (AMD EPYC).", "Our DFT code, r²SCAN single point (12 atoms, 84 k-points): 6 s on 4 vCPUs (AMD EPYC).", "Our DFT code, HSE06 single point with band energies (12 atoms, 84 k-points, bands at 2 k-points): 51 s on 16 vCPUs (AMD EPYC).", "Our DFT code, r²SCAN single point with band energies (12 atoms, 180 k-points, bands at 4 k-points): 6 s on 4 vCPUs (AMD EPYC).", "Our DFT code, r²SCAN DFPT Γ-point phonons, permittivity and Born charges with their ground state (12 atoms, 5×5×5 k-mesh, further k-points of its own for the field's response): 26 s on 16 vCPUs (AMD EPYC).", "pydefect, finite-size charge corrections, 13 runs: 2 to 4 s each on 4 vCPUs (AMD EPYC), summing to 40 s.", "Its runs, timed or not, include those on the perfect crystal, and the semilocal search for the defect's structures."]}}